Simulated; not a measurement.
{"formula": "Zr3Ti3Au2", "space_group": "Pmm2", "property": "magnetic moments under pressure", "method": {"name": "r²SCAN, from cells of slightly less and more volume with the shape and atoms relaxed, at 0 K", "program": "dft", "known_error": "In our tests of r²SCAN on three strongly magnetic metals, the net moment's fall with pressure was within 12% of the measured one in two of them, but three times too small in YFe₂, and in 29 crystals whose d ln m/d ln V was 1 or more, another meta-GGA found no magnetic order in half, and typically differed by a factor of two in the rest."}, "notes": ["The values leave out spin–orbit coupling."], "caution": "The crystal's structure or ground state is in some doubt; see the notes after the results.", "values": {"log_moment_slope_with_log_volume": 3.49, "hydrostatic_bulk_modulus_GPa": 129}, "structure": {"cell": {"a": 5.324, "b": 5.333, "c": 5.302}, "sites": [["Zr", "1a", 0, 0, 0], ["Zr", "2h", 0.5, 0.2523, 0.2662], ["Ti", "1a", 0, 0, 0.5072], ["Ti", "2f", 0.2452, 0.5, 0.7528], ["Au", "1b", 0, 0.5, 0.2581], ["Au", "1c", 0.5, 0, 0.7598]], "relaxed_in": "r²SCAN", "starting_structure": "a calculated one from the Open Quantum Materials Database"}, "ground_state": {"method": "r²SCAN", "program": "dft", "energy_above_hull_meV_per_atom": 46, "magnetic_order": "antiferromagnetic"}, "notes_on_the_results": {"notes": ["With 2% less and more volume (steps of 0.02 in ln V), and the shape and atoms relaxed, in the same magnetic order, the pressure changes by +2.69 and −2.46 GPa, which is a bulk modulus of 129 GPa. Each 1% of volume changes a by 0.32%, b by 0.34% and c by 0.34%.", "The integral of the spin density's size, which is 0.28 μB per atom, changes by −6.99% when squeezed and by +6.99% when stretched, so d ln m/d ln V is 3.49.", "The remaining notes are on the crystal's structure and ground state.", "DFT often gives a metal weak moments that the real one lacks, so this one's may not be real."]}, "run_times": {"this_property": ["r²SCAN relaxation in a fixed cell, 6 runs (16 atoms, 300 k-points, spin-polarised): from 66 s (1 step) to 2.5 min (3 steps) on 16 vCPUs (AMD EPYC), summing to 12 min."]}}